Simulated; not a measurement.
{"formula": "WNi2Rh", "space_group": "I-4m2", "property": "electric field gradients and quadrupole couplings", "method": {"name": "r²SCAN", "program": "our DFT code", "known_error": "In our tests on 74 crystals, 83 quadrupole couplings of various elements lay typically 10% from the measured ones, and within 25% four times in five, though small ones can be far off."}, "notes": ["The gradients are for atoms at rest. Vzz is the tensor's principal value of largest size. A coupling is the size of eQVzz/h, for the isotope's tabulated quadrupole moment Q (Stone, IAEA, INDC(NDS)-0833, 2021). A site's number counts its element's sites in the structure's order.", "Spin–orbit coupling is left out, which can move the gradients at and beside W. In our tests it moved some heavy elements' by next to nothing, and Bi's in Bi₂Se₃ by over half.", "We haven't compared a gradient at W with measurement, so the known error doesn't cover it."], "caution": "Some of these results are doubtful; see the notes after them.", "structure": {"cell": {"a": 3.657, "c": 7.476}, "sites": [["W", "2a", 0, 0, 0], ["Ni", "2b", 0, 0, 0.5], ["Ni", "2c", 0, 0.5, 0.25], ["Rh", "2d", 0, 0.5, 0.75]], "relaxed_in": "r²SCAN", "starting_structure": "a calculated one from the Alexandria database"}, "values": {"sites": {"W": {"Vzz_1e21_V_per_m2": -4.13, "asymmetry": 0.0}, "Ni1": {"Vzz_1e21_V_per_m2": -4.41, "asymmetry": 0.0, "Vzz_axis": "along c", "isotope": "61Ni", "quadrupole_coupling_size_MHz": 17.3, "highest_NQR_line_MHz": 8.64}, "Ni2": {"Vzz_1e21_V_per_m2": -0.09, "asymmetry": 0.0, "Vzz_axis": "along c", "isotope": "61Ni", "quadrupole_coupling_size_MHz": 0.366, "highest_NQR_line_MHz": 0.183}, "Rh": {"Vzz_1e21_V_per_m2": -1.25, "asymmetry": 0.0}}}, "ground_state": {"method": "r²SCAN", "program": "our DFT code", "energy_above_hull_meV_per_atom": 19, "magnetic_order": "none"}, "notes_on_the_results": {"notes": ["By Löwdin's projections, Ni1's d orbitals hold 8.81 electrons, and dxy + dx²−y² − (dxz + dyz)/2 − dz² is −0.12, with z along the axis of Vzz; Ni2's d orbitals hold 8.78 electrons, and dxy + dx²−y² − (dxz + dyz)/2 − dz² is −0.02, with z along the axis of Vzz. These counts move charge from anions to cations, so they compare only between sites with like neighbours, and to about 0.03 electron. A positive imbalance makes Vzz more positive, but uneven p orbitals, which aren't counted, often outweigh it.", "The gradient at Ni1 and Ni2 is less sure than the known error says. In our repeats of gradients over 0.3 × 10²¹ V/m² that passed our other checks, our DFT code's and VASP's sizes differed by over a quarter at 17 of 48 sites of Ni and 12 of 44 of Ir, against 4% of all others.", "At W and Rh, a coarser mesh of k-points may change the gradient by up to a quarter, or by 0.04 × 10²¹ V/m² where it is small.", "The remaining notes are on the crystal's structure and ground state.", "The crystal lies 19 meV per atom above another structure of this formula, one built by analogy with a form of WNi₂Ir, in space group Pnma."]}, "run_times": {"this_property": ["Our DFT code, r²SCAN single point with electric field gradients (4 atoms, 21,296 k-points): 31 s on 16 vCPUs (AMD EPYC).", "Our DFT code, r²SCAN single point with electric field gradients (4 atoms, 8,192 k-points): 50 s on 4 vCPUs (AMD EPYC).", "Our DFT code, r²SCAN single point (4 atoms, 4,500 k-points): 36 s on 4 vCPUs (AMD EPYC).", "Together these used 14 vCPU-minutes."]}}